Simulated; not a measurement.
{"formula": "KCu2Mg2V3O12", "space_group": "C2/c", "property": "Bader charges", "method": {"name": "r²SCAN+U (U = 3 eV on Cu and 1 eV on V), with Bader's analysis of the density", "program": "our DFT code", "known_error": "In our tests on over 100 crystals, our DFT code's and VASP's mean charges of an element differed by 0.01 e in the median, and by about 0.3 e at most, in perchlorates, where our DFT code's match a calculation with all the electrons."}, "notes": ["Sites are numbered by element in the order of the structure's list, and are given only where an element's atoms differ by 0.05 e or more.", "A Bader charge is not an oxidation state: in a salt it's usually smaller, and in an alloy it also counts how the atoms share the space.", "Our own script averages the atoms' charges, and gives any maximum of the density on a bond between two like atoms of a non-metal or metalloid to those atoms.", "The remaining notes are on the crystal's structure and ground state.", "In our tests on ten oxides and oxychlorides of divalent Cu, the gap in r²SCAN with a U missed measured ones by 0.4 eV on average, and was from 1.0 too narrow to 0.4 too wide.", "r²SCAN+U can choose the wrong magnetic order, or give one to a crystal that really has none."], "structure": {"cell": {"a": 12.093, "b": 12.616, "c": 6.967, "beta": 112.5}, "sites": [["K", "4e", 0, 0.0073, 0.25], ["Cu", "4e", 0, 0.4953, 0.25], ["Cu", "4e", 0, 0.7326, 0.25], ["Mg", "8f", 0.2134, 0.16, 0.6225], ["V", "4e", 0, 0.2846, 0.25], ["V", "8f", 0.2343, 0.1202, 0.1187], ["O", "8f", 0.0381, 0.2086, 0.4672], ["O", "8f", 0.1088, 0.3792, 0.2671], ["O", "8f", 0.1121, 0.3894, 0.8272], ["O", "8f", 0.1544, 0.1747, 0.8751], ["O", "8f", 0.1798, 0.002, 0.612], ["O", "8f", 0.2173, 0.1867, 0.3192]], "relaxed_in": "r²SCAN+U (U = 3 eV on Cu and 1 eV on V)", "starting_structure": "a measured one from the Crystallography Open Database"}, "values": {"mean_charges_e": {"K": 0.86, "Cu": 1.26, "Mg": 1.77, "V": 2.3, "O": -1.15}, "charges_of_unlike_sites_e": {"Cu1": 1.2, "Cu2": 1.31, "O1": -1.15, "O2": -1.14, "O3": -1.09, "O4": -1.19, "O5": -1.12, "O6": -1.22}, "mean_basin_volumes_Å3": {"K": 17.0, "Cu": 11.3, "Mg": 4.7, "V": 7.2, "O": 14.6}}, "ground_state": {"method": "r²SCAN+U", "program": "our DFT code", "energy_above_hull_meV_per_atom": 13, "magnetic_order": "antiferromagnetic"}, "run_times": {"this_property": ["Our DFT code, r²SCAN+U single point with Bader charges (40 atoms, 72 k-points, spin-polarised): 1.8 min on 16 vCPUs (AMD EPYC)."]}}